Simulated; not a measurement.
{"formula": "ThSn2", "space_group": "Cmcm", "property": "Bader charges", "method": {"name": "r²SCAN, with Bader's analysis of the density", "program": "our DFT code", "known_error": "In our tests on over 100 crystals, our DFT code's and VASP's mean charges of an element differed by 0.01 e in the median, and by about 0.3 e at most, in perchlorates, where our DFT code's match a calculation with all the electrons."}, "notes": ["Sites are numbered by element in the order of the structure's list, and are given only where an element's atoms differ by 0.05 e or more.", "A Bader charge is not an oxidation state: in a salt it's usually smaller, and in an alloy it also counts how the atoms share the space.", "Our own script averages the atoms' charges, and gives any maximum of the density on a bond between two like atoms of a non-metal or metalloid to those atoms.", "Electrons between the atoms, as in an electride, count as an atom's unless the density has a maximum there.", "The values leave out spin–orbit coupling."], "structure": {"cell": {"a": 4.492, "b": 17.429, "c": 4.384}, "sites": [["Th", "4c", 0, 0.105, 0.25], ["Sn", "4c", 0, 0.4419, 0.25], ["Sn", "4c", 0, 0.7497, 0.25]], "relaxed_in": "r²SCAN", "starting_structure": "a measured one from the Crystallography Open Database"}, "values": {"mean_charges_e": {"Th": 1.51, "Sn": -0.75}, "charges_of_unlike_sites_e": {"Sn1": -0.91, "Sn2": -0.6}, "mean_basin_volumes_Å3": {"Th": 25.6, "Sn": 30.1}}, "ground_state": {"method": "r²SCAN", "program": "our DFT code", "energy_above_hull_meV_per_atom": 0, "magnetic_order": "none"}, "run_times": {"this_property": ["Our DFT code, r²SCAN single point with Bader charges (6 atoms, 512 k-points): 31 s on 4 vCPUs (AMD EPYC)."]}}